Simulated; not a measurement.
{"material": "amorphous SiO₂/largely crystalline HfO₂ with an oxide layer of 50% Li and 50% Sn, at 3.6×10¹⁴ cations/cm²", "family": "thinner and thicker dipole layers between amorphous silica and largely crystalline hafnia", "design": {"dopant": "Sn", "codopant": "Li", "share": 50, "cations": 4}, "added_cations_1e14_per_cm2": {"Li": 1.81, "Sn": 1.81}, "method": "Learned potentials made this structure. NEP89 quenched the two films, and PET-MAD relaxed them, and then, with every mass set to 25 u, melted the middle of the stack at 5000 K, held it at 3200 K for 4.5 ps, cooled it to 1400 K in 9 ps and then to 100 K, and relaxed it. r²SCAN at 500 eV (PAW, Γ point, dipole correction) then relaxed it for up to 12 steps, towards 0.12 eV/Å. Atoms tagged 0 stayed where the potentials put them, and those tagged 2 moved as one body. The undoped stacks' and crystalline oxides' values were calculated beforehand in the DFT code, with the same PAW files. A threshold shift is the vacuum step of a blank, which is the same stack with a layer of HfO₂, less this stack's. The blank's layer has as many cations as this one. What HSE06 adds to the blank is taken from a blank with eight. No cell was tested for whether bonds still join the silica to the hafnia.", "check_against_measurements": "At this dose the method failed its check. With La, Al and Y, mean shifts from the blank were 0.165 V off, where predicting no shift gives 0.166, though the three came out in the measured order. From the stack with no layer, which wasn't the check's zero, they were 0.05 V off. The measured values were interpolated or scaled from other doses, and the other elements and quantities are unchecked at this one. No measured shift was compared for Li. No measured shift was compared for Sn.", "limits": "There is no silicon channel, gate metal or fixed charge, and the layer was put at the interface by hand. The potentials have no explicit long-range electrostatics. PET-MAD's energies favour large dipoles more than r²SCAN's do, so it probably exaggerates differences between layers. The slab's free faces can set its gap. The melt's height is fixed by an assumed volume for each oxide, which the added thickness mostly repeats.", "note": "This is one small glass. Its step scatters from glass to glass by 0.6 to 1.2 V, depending on the layer, so only the mean of many is a prediction. A state's shares are as the DFT code divides it among the atoms, and another division would give other shares.", "zero_of_the_shifts": "The blank only adds HfO₂ to HfO₂, which should shift nothing, yet its vacuum step lies 0.21 ± 0.05 V from that of the stack with no layer, for an unknown cause. So the zero of these shifts is unsure by about that much, and those from the blank were mostly more negative than the measured ones.", "threshold_shift_of_all_cells_V": {"mean": -0.306, "standard_error": 0.077, "cells": 124, "mean_from_the_stack_with_no_layer": -0.094}, "r2SCAN": {"vacuum_step_hafnia_less_silica_eV": 0.279, "slab_gap_eV": 2.897, "highest_filled_state_shares": {"O": 0.96, "Si": 0.0, "Hf": 0.04, "Li": 0.0, "Sn": 0.0}, "lowest_empty_state_shares": {"O": 0.75, "Si": 0.0, "Hf": 0.25, "Li": 0.0, "Sn": 0.0}, "threshold_shift_V": -1.85, "largest_force_left_eV_per_angstrom": 0.071, "dopants": {"Li": {"effective_coordination_number": 3.62, "oxygen_bond_angstrom": 1.982, "share_of_its_oxygens_on_Si": 1.0, "share_of_its_oxygens_on_Hf": 0.0}, "Sn": {"effective_coordination_number": 3.94, "oxygen_bond_angstrom": 2.121, "share_of_its_oxygens_on_Si": 0.44, "share_of_its_oxygens_on_Hf": 0.56}}, "Si_O_Si_bridges": 42, "oxygens_on_one_Si": 12, "O_O_bonds": 1}, "structure_from_the_learned_potentials": {"cell_angstrom": [10.5, 10.5, 27.0], "elements": "O O O O O Si Si O O O O O O O Si O O Si O O O Si Si Si Si O O Si O O O Si O Si O O O O O O O Si O O O Si O Si O O Si Si O O Si O Si O O Si Si O O O Si O Si O O Si O Si Hf Hf Hf Hf Hf O O O O Hf O O Hf O Hf Hf Hf O O O O Hf O Hf O O O O O O O O O O O O O O O Hf Hf O Hf O Hf O O O Hf O Hf O O O O Hf O Hf O Hf Hf Hf O O O O O O O O O Hf O O Li Li Sn O O O Sn", "tags": "111011110011111000011110100010110000011011011000010000010010110001100001212121212122212122111222111222212211211212212212111122111111212212212211111111111", "positions_angstrom": [[1.152, 9.896, 11.988], [2.675, 10.231, 10.031], [2.184, 4.395, 9.695], [6.349, 4.383, 5.492], [6.722, 9.02, 8.899], [5.143, 9.122, 12.182], [2.117, 8.953, 12.997], [5.065, 7.819, 11.087], [3.03, 7.819, 5.844], [0.044, 4.913, 8.222], [0.165, 0.311, 9.623], [8.206, 4.007, 11.9], [8.716, 9.798, 11.885], [5.985, 5.371, 11.35], [1.356, 0.413, 10.763], [4.617, 9.996, 6.013], [5.6, 1.878, 5.498], [1.66, 4.864, 8.279], [2.139, 3.711, 7.246], [1.97, 7.352, 12.866], [10.004, 7.309, 11.999], [6.641, 3.858, 11.49], [2.557, 9.909, 8.479], [7.954, 4.515, 5.756], [6.276, 6.808, 10.707], [3.749, 8.804, 8.193], [10.024, 2.492, 7.178], [2.183, 3.877, 5.626], [6.49, 3.028, 10.15], [4.959, 3.397, 7.572], [10.033, 0.296, 13.993], [9.556, 3.331, 11.294], [3.728, 3.622, 5.196], [8.817, 10.15, 5.892], [9.662, 0.844, 5.161], [1.021, 2.878, 5.03], [1.15, 9.013, 8.191], [3.373, 3.951, 11.872], [6.385, 6.44, 9.071], [2.187, 6.271, 7.684], [7.62, 7.495, 11.196], [2.768, 3.192, 10.644], [5.723, 0.973, 7.971], [9.473, 8.511, 9.678], [3.108, 0.873, 7.795], [6.803, 7.678, 8.043], [1.872, 5.429, 5.217], [10.202, 9.527, 8.675], [5.679, 7.827, 6.874], [1.729, 1.978, 10.987], [5.149, 3.364, 5.944], [10.038, 2.383, 5.55], [9.385, 9.998, 7.394], [8.171, 4.303, 7.372], [5.798, 0.552, 6.389], [3.918, 2.424, 9.742], [9.48, 3.697, 8.12], [8.848, 3.365, 5.01], [9.651, 1.78, 11.81], [4.233, 8.568, 6.679], [9.019, 8.296, 11.261], [9.318, 3.217, 9.642], [7.244, 10.468, 6.009], [8.555, 5.945, 5.24], [9.135, 7.288, 5.959], [1.772, 9.448, 14.474], [4.34, 1.925, 8.313], [8.223, 7.359, 7.318], [0.26, 7.228, 6.137], [1.817, 6.752, 6.172], [8.934, 8.699, 5.158], [9.014, 0.65, 12.845], [0.91, 1.284, 21.554], [4.202, 4.675, 13.555], [3.505, 3.034, 20.469], [9.772, 8.408, 17.746], [8.753, 6.534, 20.446], [2.407, 4.434, 14.414], [2.388, 4.782, 20.173], [6.225, 9.316, 16.432], [7.633, 4.784, 20.161], [1.317, 5.252, 18.272], [4.876, 3.038, 21.942], [7.318, 10.028, 21.979], [6.17, 1.282, 21.565], [8.564, 9.924, 18.386], [3.506, 6.535, 20.466], [6.74, 2.634, 14.586], [8.751, 10.033, 20.445], [2.062, 3.031, 21.99], [9.949, 5.796, 14.496], [3.531, 9.925, 18.343], [3.859, 8.464, 16.142], [6.17, 4.783, 21.562], [10.12, 3.033, 21.921], [0.914, 4.781, 21.556], [7.637, 1.314, 13.369], [4.772, 3.428, 15.107], [10.334, 4.708, 17.006], [4.915, 1.29, 19.983], [4.915, 8.284, 19.982], [7.319, 6.534, 21.977], [2.06, 6.534, 21.982], [8.828, 6.661, 18.21], [7.634, 8.283, 20.158], [10.162, 1.287, 19.964], [3.15, 1.049, 15.853], [6.909, 6.381, 15.654], [10.163, 8.288, 19.966], [3.09, 6.456, 18.4], [5.883, 3.432, 12.869], [6.172, 8.281, 21.561], [5.652, 7.801, 15.165], [7.318, 3.035, 21.979], [0.914, 8.285, 21.553], [4.599, 6.47, 14.053], [3.503, 10.037, 20.465], [4.874, 10.037, 21.937], [0.898, 7.075, 17.54], [2.059, 10.034, 21.986], [0.773, 0.257, 15.534], [9.2, 8.02, 15.95], [2.833, 3.059, 15.836], [2.477, 3.777, 17.628], [10.121, 6.535, 21.92], [4.874, 6.535, 21.942], [8.504, 2.749, 18.212], [2.603, 8.269, 17.624], [3.625, 9.417, 12.616], [0.547, 5.933, 12.967], [0.902, 2.325, 15.651], [8.782, 6.107, 16.108], [8.751, 3.034, 20.446], [7.618, 1.005, 17.673], [2.387, 1.286, 20.171], [10.162, 4.782, 19.968], [0.952, 9.588, 17.195], [2.389, 8.287, 20.172], [4.913, 4.788, 19.983], [6.379, 1.312, 15.982], [10.118, 10.039, 21.919], [7.634, 1.283, 20.167], [5.613, 1.225, 18.118], [4.684, 0.001, 16.767], [6.033, 8.834, 13.476], [5.618, 10.303, 11.162], [4.998, 9.169, 9.676], [6.318, 4.324, 8.784], [7.212, 0.527, 10.074], [8.174, 3.71, 15.424], [0.239, 4.309, 11.763], [9.283, 0.988, 16.397], [9.669, 2.937, 16.516]]}, "structure_after_r2SCAN": {"cell_angstrom": [10.5, 10.5, 27.0], "elements": "O O O O O Si Si O O O O O O O Si O O Si O O O Si Si Si Si O O Si O O O Si O Si O O O O O O O Si O O O Si O Si O O Si Si O O Si O Si O O Si Si O O O Si O Si O O Si O Si Hf Hf Hf Hf Hf O O O O Hf O O Hf O Hf Hf Hf O O O O Hf O Hf O O O O O O O O O O O O O O O Hf Hf O Hf O Hf O O O Hf O Hf O O O O Hf O Hf O Hf Hf Hf O O O O O O O O O Hf O O Li Li Sn O O O Sn", "tags": "111011110011111000011110100010110000011011011000010000010010110001100001212121212122212122111222111222212211211212212212111122111111212212212211111111111", "positions_angstrom": [[1.177, 9.778, 11.939], [2.707, 10.22, 10.015], [2.153, 4.354, 9.695], [6.349, 4.383, 5.492], [6.698, 9.013, 8.912], [5.145, 9.093, 12.209], [2.116, 8.799, 12.94], [5.066, 7.819, 11.09], [3.03, 7.819, 5.844], [0.044, 4.913, 8.222], [0.184, 0.301, 9.628], [8.15, 4.057, 11.865], [8.639, 9.754, 11.856], [5.909, 5.389, 11.365], [1.379, 0.353, 10.767], [4.617, 9.996, 6.013], [5.6, 1.878, 5.498], [1.66, 4.864, 8.279], [2.139, 3.711, 7.246], [2.028, 7.203, 12.735], [10.016, 7.281, 12.034], [6.578, 3.883, 11.504], [2.554, 9.913, 8.462], [7.954, 4.515, 5.756], [6.263, 6.798, 10.696], [3.749, 8.804, 8.193], [10.024, 2.492, 7.178], [2.183, 3.877, 5.626], [6.408, 3.053, 10.17], [4.959, 3.397, 7.572], [10.019, 0.203, 13.889], [9.461, 3.306, 11.278], [3.728, 3.622, 5.196], [8.817, 10.15, 5.892], [9.662, 0.844, 5.161], [1.021, 2.878, 5.03], [1.15, 9.013, 8.191], [3.358, 3.903, 11.853], [6.374, 6.435, 9.06], [2.187, 6.271, 7.684], [7.637, 7.43, 11.167], [2.728, 3.144, 10.638], [5.723, 0.973, 7.971], [9.485, 8.502, 9.683], [3.099, 0.87, 7.767], [6.803, 7.678, 8.043], [1.872, 5.429, 5.217], [10.202, 9.527, 8.675], [5.679, 7.827, 6.874], [1.712, 1.92, 11.04], [5.149, 3.364, 5.944], [10.038, 2.383, 5.55], [9.385, 9.998, 7.394], [8.171, 4.303, 7.372], [5.798, 0.552, 6.389], [3.869, 2.384, 9.727], [9.48, 3.697, 8.12], [8.848, 3.365, 5.01], [9.475, 1.761, 11.812], [4.233, 8.568, 6.679], [9.031, 8.245, 11.268], [9.273, 3.197, 9.626], [7.244, 10.468, 6.009], [8.555, 5.945, 5.24], [9.135, 7.288, 5.959], [1.675, 9.202, 14.425], [4.334, 1.919, 8.302], [8.223, 7.359, 7.318], [0.26, 7.228, 6.137], [1.817, 6.752, 6.172], [8.934, 8.699, 5.158], [8.909, 0.597, 12.849], [0.868, 0.986, 21.375], [4.097, 4.706, 13.527], [3.462, 2.736, 20.29], [9.743, 8.144, 17.588], [8.71, 6.236, 20.267], [2.209, 4.496, 14.268], [2.346, 4.485, 19.994], [6.21, 9.422, 16.55], [7.591, 4.487, 19.982], [1.19, 5.014, 18.116], [4.833, 2.74, 21.764], [7.275, 9.73, 21.8], [6.127, 0.985, 21.386], [8.515, 9.629, 18.224], [3.463, 6.238, 20.287], [6.513, 2.518, 14.594], [8.708, 9.736, 20.266], [2.019, 2.734, 21.811], [9.855, 5.596, 14.39], [3.403, 9.746, 18.228], [3.872, 8.435, 16.076], [6.128, 4.486, 21.384], [10.077, 2.736, 21.742], [0.872, 4.484, 21.377], [7.531, 1.204, 13.464], [4.493, 3.314, 14.97], [10.216, 4.439, 16.876], [4.872, 0.992, 19.805], [4.873, 7.986, 19.803], [7.276, 6.236, 21.798], [2.018, 6.236, 21.804], [8.83, 6.372, 18.063], [7.592, 7.986, 19.979], [10.12, 0.99, 19.785], [2.888, 0.905, 15.732], [6.787, 6.267, 15.698], [10.12, 7.99, 19.787], [3.022, 6.205, 18.222], [5.842, 3.477, 12.903], [6.129, 7.984, 21.382], [5.674, 7.766, 15.182], [7.276, 2.737, 21.8], [0.871, 7.987, 21.374], [4.591, 6.467, 14.116], [3.461, 9.739, 20.286], [4.832, 9.739, 21.758], [0.868, 6.817, 17.278], [2.017, 9.737, 21.808], [0.73, 0.067, 15.451], [9.078, 7.803, 15.826], [2.542, 2.959, 15.604], [2.344, 3.568, 17.426], [10.078, 6.237, 21.741], [4.832, 6.238, 21.763], [8.356, 2.431, 18.091], [2.536, 8.019, 17.509], [3.626, 9.355, 12.67], [0.551, 5.8, 12.954], [0.657, 2.171, 15.493], [8.671, 5.869, 16.0], [8.709, 2.737, 20.267], [7.457, 0.607, 17.489], [2.344, 0.988, 19.992], [10.12, 4.484, 19.789], [0.884, 9.37, 17.098], [2.347, 7.99, 19.994], [4.87, 4.491, 19.804], [5.99, 1.367, 16.122], [10.076, 9.742, 21.74], [7.591, 0.986, 19.989], [5.301, 1.155, 18.376], [4.458, -0.076, 16.688], [6.061, 8.787, 13.488], [5.609, 10.288, 11.2], [4.935, 9.165, 9.709], [6.32, 4.309, 8.789], [7.216, 0.422, 10.071], [7.957, 3.593, 15.385], [0.198, 4.226, 11.727], [9.041, 0.743, 16.236], [9.442, 2.701, 16.421]]}, "run_times": ["melt and quench of 2 cells with the learned potential PET-MAD, 64 runs (153 atoms): 2,410 to 6,810 s each on 4 vCPUs (AMD EPYC, Intel Xeon).", "r²SCAN relaxation, 128 runs (153 atoms): 100 to 807 s each on 16 vCPUs (AMD EPYC, Intel Xeon).", "HSE06 single point, 4 runs (153 atoms): 536 to 932 s each on 16 vCPUs (AMD EPYC, Intel Xeon)."]}